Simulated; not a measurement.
{"formula": "RbSc(SeO3)2", "space_group": "P6_3mc", "property": "relaxed structure and ground state", "method": {"name": "revPBE", "program": "dft", "in_general": "The crystal is relaxed with density functional theory in a plane-wave PAW code, using revPBE, a GGA functional, with spin. DFT starts from a learned potential's guess (PET-MAD or PET-OMat) where that lies near the starting structure, and from the starting structure too where the guess goes far. A few collinear magnetic orders are tried wherever a moment survives, and the relaxation keeps the starting symmetry unless such an order lowers it. All this is at 0 K, for perfectly ordered crystals, without zero-point energy, spin–orbit coupling, a Hubbard U or long-range dispersion forces."}, "structure": {"cell": {"a": 5.714, "c": 13.544}, "sites": [["Rb", "2b", "1/3", "2/3", 0], ["Sc", "2b", "1/3", "2/3", 0.3052], ["Se", "2a", 0, 0, 0.3393], ["Se", "2b", "1/3", "2/3", 0.662], ["O", "6c", 0.1566, 0.8434, 0.3974], ["O", "6c", 0.492, 0.508, 0.7135]], "relaxed_in": "revPBE", "starting_structure": "a measured one from the Crystallography Open Database", "before_relaxation": {"space_group": "P6_3mc", "cell": {"a": 5.593, "c": 12.233}, "sites": [["Rb", "2b", "1/3", "2/3", 0], ["Sc", "2b", "1/3", "2/3", 0.31], ["Se", "2a", 0, 0, 0.346], ["Se", "2b", "1/3", "2/3", 0.6551], ["O", "6c", 0.1559, 0.8441, 0.4097], ["O", "6c", 0.4894, 0.5106, 0.7129]]}}, "values": {"volume_Å3_per_atom": 19.15, "density_g_per_cm3": 3.33, "formation_energy_eV_per_atom": -1.62, "band_gap_eV": 4.14, "least_direct_gap_eV": 4.14, "magnetic_order": "none"}, "measured": ["Measured at 298 K: a = 5.593 Å and c = 12.233 Å (Song and Ok, Inorganic Chemistry, 2015; COD 4342920). The relaxed volume is 15.6% larger. In the measured cell, the relaxed fractional coordinates put every atom within 0.14 Å of its measured place."], "notes_on_the_results": {"notes": ["Relaxed RbSc(SeO₃)₂: space group P6_3mc, 20 atoms in the primitive cell, 19.15 Å³ per atom, 3.33 g/cm³", "Neighbours: Rb has 9 O (6 at 3.18 and 3 at 3.37 Å). Sc has 6 O (3 at 2.13 and 3 at 2.15 Å) [ScO₆ octahedron]. Se1 has 3 O at 1.74 Å [SeO₃ trigonal pyramid]. Se2 has 3 O at 1.72 Å [SeO₃ trigonal pyramid]. O1 has 1 Se at 1.74 Å, 1 Sc at 2.15 Å (Se–O–Sc 118°) and 2 Rb at 3.18 Å. O2 has 1 Se at 1.72 Å, 1 Sc at 2.13 Å (Se–O–Sc 168°) and 1 Rb at 3.37 Å.", "Formation energy: −1.620 eV per atom, from bcc Rb (space group Im-3m), hcp Sc (space group P6_3/mmc, ferromagnetic in revPBE, unlike the real metal), trigonal Se (space group P3_121) and O₂ molecules.", "Magnetism: no moments survive from a start with parallel spins.", "Band gap (revPBE): 4.14 eV, direct, at Γ."]}, "run_times": {"this_calculation": ["revPBE single point, 2 runs (20 atoms): 20 s (147 k-points) and 22 s (32 k-points, spin-polarised) on 4 vCPUs (Intel Xeon).", "revPBE relaxation, 2 runs (20 atoms, 32 k-points): 19 s (2 steps) and 29 s (7 steps) on 4 vCPUs (Intel Xeon).", "revPBE single point with band energies, 2 runs (20 atoms, 32 k-points): 23 s (bands at 3 k-points) and 28 s (bands at 38 k-points) on 4 vCPUs (Intel Xeon).", "Together these used 9.4 vCPU-minutes."]}}